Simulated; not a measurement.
{"formula": "Ce2CrN3", "space_group": "Immm", "property": "altermagnetism and spin splitting", "method": {"name": "r²SCAN", "program": "dft", "known_error": "Its classing of a given order agreed with a second analysis for all 137 antiferromagnets in our tests, so it is as sure as the calculated order and structure."}, "notes": ["The remaining notes are on the crystal's structure and ground state.", "r²SCAN leaves the 4f electron of trivalent Ce at the Fermi level, which can make an insulator a metal. A partly filled 4f shell has several states in r²SCAN, and a calculation can end in one that is up to 0.1 eV per atom above the lowest.", "r²SCAN can give a metal moments that are too large, or that the real one lacks, and can choose the wrong order."], "structure": {"cell": {"a": 3.425, "b": 3.831, "c": 12.476}, "sites": [["Ce", "4i", 0, 0, 0.354], ["Cr", "2a", 0, 0, 0], ["N", "2d", 0.5, 0, 0.5], ["N", "4i", 0, 0, 0.1662]], "relaxed_in": "r²SCAN", "starting_structure": "a calculated one from the Materials Project"}, "values": {"is_altermagnet": false, "largest_spin_moment_within_a_sphere_μB": 2.08}, "ground_state": {"method": "r²SCAN", "program": "dft", "energy_above_hull_meV_per_atom": 0, "magnetic_order": "antiferromagnetic"}, "notes_on_the_results": {"notes": ["In the calculated order, spins are opposed in all of the Cr–Cr pairs at 3.42 Å and in all at 3.83 Å. The real crystal's pattern can be another.", "It isn't an altermagnet, since a translation takes one spin's atoms to the other's, which makes the two spins' bands the same at every k-point. None of the orders that were searched is one."]}}